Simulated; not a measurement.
{"material": "amorphous Na₃₄Si₃₄Al₃₂ oxide", "nominal_atomic_percent": {"Al": 13.73, "Na": 14.59, "O": 57.08, "Si": 14.59}, "how_its_cells_were_made": "The learned potential PET-MAD-S 1.6 cooled 6 melts of about 99 atoms (starting temperature 3500 to 4300 K) at 78 to 96 K/ps, with its pressure corrected to DFT's, to 45% of their starting temperature, and then to 300 K in a few ps. VASP, in r²SCAN+rVV10 without spin, then relaxed each glass's atoms and volume at 0 K. Springs kept the hot anions from pairing. So fast a quench leaves more disorder than a real glass has, and the composition may really crystallise or unmix.", "cell": "Number 3 of 6. One cell's values scatter about the glass's.", "atoms_in_the_cell": {"Al": 14, "Na": 14, "O": 56, "Si": 14}, "structure": {"method": "A learned potential's quench, last relaxed in r²SCAN+rVV10 by our DFT code.", "cubic_cell_side_angstrom": 10.92, "positions_angstrom": {"Al": [[1.75, 10.67, 5.32], [7.85, 8.18, 10.02], [9.82, 4.2, 5.9], [10.49, 1.76, 10.33], [7.21, 6.8, 4.42], [5.57, 8.91, 4.05], [3.4, 8.89, 1.63], [8.43, 2.22, 3.92], [9.37, 6.58, 8.21], [3.98, 0.89, 1.23], [7.76, 2.29, 6.94], [5.1, 9.92, 10.14], [0.03, 1.6, 7.31], [9.57, 0.33, 5.48]], "Na": [[0.14, 4.34, 8.75], [1.04, 6.03, 0.41], [3.07, 4.45, 8.66], [6.67, 3.59, 1.56], [2.02, 0.13, 10.29], [0.93, 3.13, 4.26], [3.79, 6.36, 3.81], [7.89, 0.27, 9.16], [0.79, 0.84, 2.61], [5.93, 6.61, 1.65], [5.03, 1.91, 8.73], [7.28, 0.72, 1.18], [6.1, 7.6, 7.13], [10.88, 9.7, 8.51]], "O": [[4.12, 8.11, 8.16], [6.86, 1.91, 3.14], [7.41, 3.45, 8.19], [8.2, 7.2, 5.78], [6.66, 9.37, 9.8], [7.79, 5.62, 3.31], [3.51, 2.84, 7.06], [0.27, 9.85, 1.32], [2.57, 6.44, 9.71], [6.97, 2.21, 10.46], [7.8, 4.67, 10.69], [7.82, 7.2, 8.6], [4.38, 1.98, 2.62], [5.04, 1.79, 5.13], [5.58, 7.18, 4.79], [4.19, 10.64, 8.75], [9.49, 3.0, 9.71], [6.59, 0.94, 7.31], [4.6, 8.26, 2.67], [8.31, 3.2, 5.49], [0.3, 0.11, 6.27], [2.27, 3.46, 2.07], [9.75, 5.51, 1.53], [7.76, 0.47, 5.1], [0.45, 1.13, 8.93], [7.86, 7.1, 0.5], [2.43, 1.33, 4.96], [4.69, 4.69, 2.33], [1.91, 7.93, 2.01], [9.41, 0.58, 0.12], [3.35, 3.66, 4.43], [9.95, 1.31, 4.08], [2.85, 10.55, 1.58], [2.11, 9.1, 8.93], [3.29, 2.05, 0.1], [5.29, 0.14, 0.46], [5.4, 10.61, 3.39], [0.2, 3.11, 6.48], [1.62, 4.04, 10.36], [9.71, 5.25, 7.22], [9.94, 6.15, 9.9], [9.41, 9.41, 4.92], [0.74, 1.91, 0.69], [3.93, 8.59, 10.77], [10.26, 8.09, 2.96], [9.21, 1.25, 7.11], [1.22, 9.79, 3.86], [9.37, 9.06, 10.4], [10.1, 8.03, 7.33], [7.44, 8.37, 3.5], [8.04, 9.66, 7.02], [8.76, 10.01, 2.1], [10.21, 4.84, 4.25], [2.85, 9.84, 6.39], [8.86, 3.33, 2.6], [5.78, 9.63, 5.76]], "Si": [[8.95, 8.49, 6.32], [3.55, 2.39, 5.56], [9.19, 4.85, 2.96], [0.75, 8.88, 2.6], [3.36, 9.57, 7.85], [6.89, 10.64, 6.28], [3.73, 3.56, 2.83], [3.11, 7.86, 9.49], [8.86, 5.86, 0.18], [5.52, 1.23, 3.7], [8.93, 8.96, 3.34], [9.68, 10.04, 0.71], [7.88, 3.3, 9.75], [1.98, 2.94, 0.49]]}}, "density": {"method": "The volume that VASP's r²SCAN+rVV10 gave after the learned potential's quench.", "known_error": "It was 4% from the measured density (root mean square) in 45 oxide glasses and dense films.", "g_per_cm3": 2.54}, "thermal_conductivity": {"method": "Calculated by the harmonic theory of Allen and Feldman, in r²SCAN+rVV10 without spin, by our plane-wave PAW DFT code. That relaxed the cell's atoms again at its volume, to 0.003 eV/Å, and found its force constants by perturbation theory, at 500 eV and Γ. They were interpolated to 4×4×4 wavevectors, with the long-ranged forces of the Born charges. A mode's diffusivity sums its couplings to the others by the heat flux, and we gave that sum's delta function a Gaussian's standard deviation of 1.3 meV, which is four spacings of the lower half of the modes. The modes have Bose–Einstein statistics, and the structure is frozen at every temperature. Anharmonicity, the long free paths of sound waves, any electrons' heat and a film's interfaces are left out.", "known_error": "It usually reads low, and it failed its check on films. For about 55 bulk oxide glasses at room temperature, it gave a median 0.8 of the measured value, and 0.65 to 1.1 for eight in ten. About a quarter of those were measured as diffusivities, which we multiplied by our own heat capacities. For 19 oxide and nitride films the median was 0.8 too, but that range was 0.5 to 1.6, and it predicted the changes between one laboratory's films no better than assuming none. In–Zn and In–Ga–Zn oxides read 0.45 to 0.75, and no oxide of Hf or Zr could be checked. Other temperatures are nearly unchecked, and the cold values can be much lower still, as Si₃N₄'s was at 100 K.", "at_300_k_w_per_m_k": 0.804, "along_x_y_and_z_at_300_k_w_per_m_k": [0.687, 0.789, 0.935], "by_temperature_w_per_m_k": {"100 K": 0.406, "150 K": 0.566, "200 K": 0.674, "250 K": 0.749, "300 K": 0.804, "400 K": 0.875, "500 K": 0.917, "600 K": 0.943}}, "dielectric_response": {"method": "Perturbation theory in r²SCAN+rVV10 by our DFT code, on a shifted 2×2×2 mesh, with the ions' part from the harmonic modes at Γ. One soft mode can dominate that part in a cell.", "known_error": "These weren't themselves checked against measurements. In 356 oxide cells both constants were a median 2% above those of a method in VASP, whose static constant erred by about 25% against measured oxides. That one was 1.6 to 1.8 times too high for five of nine films with much La or Zr, and only 0.4 to 0.6 of the four highest measured constants, those of Nb₂O₅, SrTa₂O₆, LaLuO₃ and a bismuth borate.", "electronic_dielectric_constant": 2.34, "static_dielectric_constant": 5.85, "mean_born_charges_e": {"Al": 2.54, "Na": 1.07, "O": -1.63, "Si": 2.91}}, "run_times": ["r²SCAN+rVV10 relaxation, perturbation theory with a field and Allen–Feldman sums in our DFT code (98 atoms): 456 s on 16 vCPUs (AMD EPYC)."]}